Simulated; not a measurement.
{"series": "SnS₂ on one layer, parallel, on a common lattice", "what_changes": "the lower layer", "about": "These values are gathered from the members' own records, and the series may have further members that aren't given here. A pair of members is compared in the methods that have both. The methods disagree on it if two put it in opposite orders, each by more than any stated margin, and it's otherwise too close to tell if one is within that margin. Signs are counted likewise. A percentage is null where the mean size is within the margin. Agreement between methods doesn't show that they're right.", "quantities": [{"quantity": "the size of the change in the potential's step between the two hollow stackings, in mV", "methods_and_checks": ["Plane-wave PAW DFT in VASP, for free-standing layers with static nuclei, each in its method's own structure. Any values in HSE06 or the RPA are instead single points on the r²SCAN+rVV10 structures. Each layer's type of structure is assumed, and it may never have been made in that form. r²SCAN+rVV10's steps are 10% off measured ones in bilayers and 20% in thicker stacks, for BN and dichalcogenides. It puts MoS₂'s above those of WS₂, MoSe₂ and WSe₂, where the one study of all four puts it lowest. Barriers, binding energies and gaps weren't checked against measurements, and the one wall's width that was is 51% too large. "], "members": [{"member": "GaS", "r²SCAN+rVV10": 31.8, "LDA": 67.9, "HSE06-D3(BJ)": 22.5}, {"member": "GaSe", "r²SCAN+rVV10": 58.1, "LDA": 109.5, "HSE06-D3(BJ)": 46.4}, {"member": "H-MoTe₂", "note": "In rev-vdW-DF2 with spin–orbit coupling, r²SCAN+rVV10, rev-vdW-DF2, optB86b-vdW and LDA a gap is under 0.15 eV, or closed. So small a gap is rough, since the k-mesh and the smearing can move it by a few hundredths of an eV or more. Its own record lists a doubt.", "r²SCAN+rVV10": 193.7, "HSE06-D3(BJ)": 152.5}, {"member": "HfS₂", "r²SCAN+rVV10": 27.2, "LDA": 40.2, "HSE06-D3(BJ)": 18.8}, {"member": "ZrS₂", "r²SCAN+rVV10": 31.8, "LDA": 47.3, "HSE06-D3(BJ)": 21.1}]}, {"quantity": "the barrier to sliding out of the lower hollow, in meV per cell"}, {"quantity": "the binding energy, in meV/Å²"}, {"quantity": "the spacing in the lower hollow, in Å", "methods_and_checks": ["Plane-wave PAW DFT in VASP, for free-standing layers with static nuclei, each in its method's own structure. Any values in HSE06 or the RPA are instead single points on the r²SCAN+rVV10 structures. Each layer's type of structure is assumed, and it may never have been made in that form. r²SCAN+rVV10's steps are 10% off measured ones in bilayers and 20% in thicker stacks, for BN and dichalcogenides. It puts MoS₂'s above those of WS₂, MoSe₂ and WSe₂, where the one study of all four puts it lowest. Barriers, binding energies and gaps weren't checked against measurements, and the one wall's width that was is 51% too large. "], "members": [{"member": "GaS", "r²SCAN+rVV10": 3.149, "LDA": 2.947}, {"member": "GaSe", "r²SCAN+rVV10": 3.174, "LDA": 2.927}, {"member": "H-MoTe₂", "note": "In rev-vdW-DF2 with spin–orbit coupling, r²SCAN+rVV10, rev-vdW-DF2, optB86b-vdW and LDA a gap is under 0.15 eV, or closed. So small a gap is rough, since the k-mesh and the smearing can move it by a few hundredths of an eV or more. Its own record lists a doubt.", "r²SCAN+rVV10": 3.263, "LDA": 2.963}, {"member": "HfS₂", "r²SCAN+rVV10": 3.04, "LDA": 2.796}, {"member": "SnS₂", "r²SCAN+rVV10": 3.055, "LDA": 2.749}, {"member": "ZrS₂", "r²SCAN+rVV10": 3.012, "LDA": 2.753}], "agreement": {"margin": 0.005, "all methods": {"on_each_member's_sign": {"agree": 6, "disagree": 0}, "on_each_pair's_order": {"agree": 12, "disagree": 2, "too_close_to_tell": 1}}, "LDA against r²SCAN+rVV10": {"on_each_member's_sign": {"agree": 6, "disagree": 0}, "on_each_pair's_order": {"agree": 12, "disagree": 2, "too_close_to_tell": 1}, "mean_difference": -0.26, "mean_absolute_difference_as_percent_of_the_mean_size": 8.3, "mean_absolute_difference_in_changes_between_members_as_percent_of_their_mean_size": 40.0}}}, {"quantity": "the gap in the hollow that is lower in r²SCAN+rVV10, in eV", "methods_and_checks": ["Plane-wave PAW DFT in VASP, for free-standing layers with static nuclei, each in its method's own structure. Any values in HSE06 or the RPA are instead single points on the r²SCAN+rVV10 structures. Each layer's type of structure is assumed, and it may never have been made in that form. r²SCAN+rVV10's steps are 10% off measured ones in bilayers and 20% in thicker stacks, for BN and dichalcogenides. It puts MoS₂'s above those of WS₂, MoSe₂ and WSe₂, where the one study of all four puts it lowest. Barriers, binding energies and gaps weren't checked against measurements, and the one wall's width that was is 51% too large. "], "members": [{"member": "GaS", "r²SCAN+rVV10": 1.274, "LDA": 0.953, "HSE06": 1.794}, {"member": "GaSe", "r²SCAN+rVV10": 0.887, "LDA": 0.618, "HSE06": 1.347}, {"member": "H-MoTe₂", "note": "In rev-vdW-DF2 with spin–orbit coupling, r²SCAN+rVV10, rev-vdW-DF2, optB86b-vdW and LDA a gap is under 0.15 eV, or closed. So small a gap is rough, since the k-mesh and the smearing can move it by a few hundredths of an eV or more. Its own record lists a doubt.", "r²SCAN+rVV10": 0.316, "LDA": 0.403, "HSE06": 0.595}, {"member": "HfS₂", "r²SCAN+rVV10": 1.538, "LDA": 0.945, "HSE06": 2.035}, {"member": "SnS₂", "r²SCAN+rVV10": 1.896, "LDA": 1.391, "HSE06": 2.402}, {"member": "ZrS₂", "r²SCAN+rVV10": 1.431, "LDA": 0.879, "HSE06": 1.926}]}]}